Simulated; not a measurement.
{"formula": "KAg2FeV2O8", "space_group": "P-3", "property": "infrared spectrum", "method": {"name": "r²SCAN+U (U = 2.5 eV on Fe and 1 eV on V), from the harmonic vibrations at Γ and the Born charges, with those charges from Berry phases, and with the electronic permittivity in HSE06", "program": "dft", "known_error": "In our tests of r²SCAN on 200 measured infrared and Raman lines of 41 crystals, half of the frequencies were within 1.6% and nine in ten within 7%, soft ones worst, but no intensity was compared with a measurement; none of those tests was on a magnet."}, "notes": ["In our tests HSE06's electronic permittivity was 5% below the measured one in MnO, and 7 to 25% below PBEsol+U's in four oxides.", "By symmetry, the optical modes are 6Ag + 6Eg, seen in Raman spectra alone; and 7Au + 7Eu, seen in infrared spectra alone.", "Only a few kinds of bond are examined in naming a mode's motion, so it may also stretch others.", "The magnetic order has less symmetry than the atoms, and the modes are averaged over its domains, so any splitting that it causes is left out.", "The lines are at their harmonic, transverse frequencies. Stability away from Γ wasn't calculated. Intensities are areas, averaged over directions and for a mole of the formula as it's written. A relative one has the largest as 100, and is null where symmetry forbids the line. Brackets give the direction of the field that is absorbed. Only the main shares of the kinetic energy are given.", "The remaining notes are on the crystal's structure and ground state.", "In our tests on oxides, the gap in r²SCAN with a U missed measured ones by 0.5 eV on average, and was about as often too wide as too narrow.", "r²SCAN+U can choose the wrong magnetic order, or give one to a crystal that really has none."], "structure": {"cell": {"a": 5.471, "c": 7.291}, "sites": [["K", "1a", 0, 0, 0], ["Ag", "2d", "1/3", "2/3", 0.2806], ["Fe", "1b", 0, 0, 0.5], ["V", "2d", "1/3", "2/3", 0.7365], ["O", "2d", "1/3", "2/3", 0.9629], ["O", "6g", 0.0824, 0.3308, 0.6614]], "relaxed_in": "r²SCAN+U (U = 2.5 eV on Fe and 1 eV on V)", "starting_structure": "a calculated one from the Materials Project"}, "values": {"infrared_active_lines": 14, "strongest_line_cm-1": 726, "its_intensity_km_per_mol": 6858, "total_intensity_km_per_mol": 13699, "highest_polar_longitudinal_frequency_cm-1": 982, "lines": [{"frequency_cm-1": 59, "symmetry": "Eg", "relative_intensity": null, "raman_active": true, "kinetic_energy": "Ag 63%, O 29%"}, {"frequency_cm-1": 65, "symmetry": "Ag", "relative_intensity": null, "raman_active": true, "kinetic_energy": "Ag 93%"}, {"frequency_cm-1": 80, "symmetry": "Eu (⊥ c)", "relative_intensity": 1, "raman_active": false, "kinetic_energy": "K 78%, O 17%"}, {"frequency_cm-1": 96, "symmetry": "Au (∥ c)", "relative_intensity": 0, "raman_active": false, "kinetic_energy": "Ag 59%"}, {"frequency_cm-1": 104, "symmetry": "Eu (⊥ c)", "relative_intensity": 0, "raman_active": false, "kinetic_energy": "Ag 47%, O 27%"}, {"frequency_cm-1": 122, "symmetry": "Eg", "relative_intensity": null, "raman_active": true, "kinetic_energy": "O 63%, Ag 32%", "motion": "turns VO₄ groups"}, {"frequency_cm-1": 133, "symmetry": "Au (∥ c)", "relative_intensity": 2, "raman_active": false, "kinetic_energy": "K 79%"}, {"frequency_cm-1": 147, "symmetry": "Eu (⊥ c)", "relative_intensity": 0, "raman_active": false, "kinetic_energy": "O 75%", "motion": "turns VO₄ groups"}, {"frequency_cm-1": 176, "symmetry": "Eg", "relative_intensity": null, "raman_active": true, "kinetic_energy": "O 66%, V 30%", "motion": "shifts VO₄ groups"}, {"frequency_cm-1": 191, "symmetry": "Ag", "relative_intensity": null, "raman_active": true, "kinetic_energy": "O 51%, V 42%", "motion": "shifts VO₄ groups"}, {"frequency_cm-1": 228, "symmetry": "Eu (⊥ c)", "relative_intensity": 25, "raman_active": false, "kinetic_energy": "Fe 69%, O 26%"}, {"frequency_cm-1": 260, "symmetry": "Au (∥ c)", "relative_intensity": 3, "raman_active": false, "kinetic_energy": "Fe 59%, O 27%"}, {"frequency_cm-1": 293, "symmetry": "Au (∥ c)", "relative_intensity": 0, "raman_active": false, "kinetic_energy": "O 82%", "motion": "turns VO₄ groups"}, {"frequency_cm-1": 310, "symmetry": "Ag", "relative_intensity": null, "raman_active": true, "kinetic_energy": "O 84%, V 16%", "motion": "turns VO₄ groups"}, {"frequency_cm-1": 328, "symmetry": "Eu (⊥ c)", "relative_intensity": 9, "raman_active": false, "kinetic_energy": "O 87%", "motion": "bends VO₄ groups"}, {"frequency_cm-1": 348, "symmetry": "Ag", "relative_intensity": null, "raman_active": true, "kinetic_energy": "O 92%", "motion": "bends VO₄ groups"}, {"frequency_cm-1": 350, "symmetry": "Eg", "relative_intensity": null, "raman_active": true, "kinetic_energy": "O 85%", "motion": "bends VO₄ groups"}, {"frequency_cm-1": 379, "symmetry": "Au (∥ c)", "relative_intensity": 7, "raman_active": false, "kinetic_energy": "O 72%, Fe 17%", "motion": "bends VO₄ groups"}, {"frequency_cm-1": 399, "symmetry": "Eg", "relative_intensity": null, "raman_active": true, "kinetic_energy": "O 91%", "motion": "bends VO₄ groups"}, {"frequency_cm-1": 414, "symmetry": "Eu (⊥ c)", "relative_intensity": 7, "raman_active": false, "kinetic_energy": "O 76%, V 18%", "motion": "bends VO₄ groups"}, {"frequency_cm-1": 708, "symmetry": "Eg", "relative_intensity": null, "raman_active": true, "kinetic_energy": "O 66%, V 34%", "motion": "stretches V–O antisymmetrically"}, {"frequency_cm-1": 726, "symmetry": "Eu (⊥ c)", "relative_intensity": 100, "raman_active": false, "kinetic_energy": "O 67%, V 33%", "motion": "stretches V–O antisymmetrically"}, {"frequency_cm-1": 795, "symmetry": "Au (∥ c)", "relative_intensity": 27, "raman_active": false, "kinetic_energy": "O 87%", "motion": "stretches V–O"}, {"frequency_cm-1": 859, "symmetry": "Ag", "relative_intensity": null, "raman_active": true, "kinetic_energy": "O 97%", "motion": "stretches V–O"}, {"frequency_cm-1": 920, "symmetry": "Au (∥ c)", "relative_intensity": 16, "raman_active": false, "kinetic_energy": "O 82%, V 18%", "motion": "stretches V–O"}, {"frequency_cm-1": 934, "symmetry": "Ag", "relative_intensity": null, "raman_active": true, "kinetic_energy": "O 73%, V 27%", "motion": "stretches V–O antisymmetrically"}]}, "ground_state": {"method": "r²SCAN+U", "program": "dft", "energy_above_hull_meV_per_atom": 0, "magnetic_order": "antiferromagnetic"}, "notes_on_the_results": {"notes": ["The Born charges, as means over directions and each element's atoms, are 1.26 for K, 1.20 for Ag, 5.01 for Fe, 4.30 for V and −2.16 for O. A line's dipole needn't follow from the mean Born charges, since their principal values run from −4.43 to −0.77 for O."]}, "run_times": {"this_property": ["r²SCAN+U finite-difference Γ-point phonons with their ground state (28 atoms, 45 k-points, spin-polarised): 19 min on 16 vCPUs (Intel Xeon).", "r²SCAN+U single point with Berry-phase polarisation, 43 runs (28 atoms, 96 k-points, spin-polarised): 37 s to 2.6 min each on 16 vCPUs, summing to 69 min.", "HSE06 single point (28 atoms, 12 k-points, spin-polarised): 79 s on 16 vCPUs (Intel Xeon).", "HSE06 DFPT permittivity and Born charges with their ground state (28 atoms, 12 k-points, further k-points of its own for the field's response, spin-polarised): 19 min on 32 vCPUs (Intel Xeon).", "Together these used 34 vCPU-hours."]}}